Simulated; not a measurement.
{"property": "local vibrational modes of a defect", "host": "bulk hexagonal BN", "formula": "BN", "defect": "a vacancy of B paired with an interstitial H", "symbol": "v_B–H_i", "charge": "-1", "space_group_of_the_host": "P6_3/mmc", "series": ["Local modes of an interstitial H paired with another defect, in bulk hexagonal BN", "Local modes of v_B–H_i in bulk hexagonal BN, by charge", "Local modes of v_B–H_i(-1) across hosts"], "method": "Every value is calculated by DFT, and not measured, in the plane-wave PAW program VASP 6.6.1, and is in the meta-GGA r²SCAN unless it's under another method's name. The cell has 96 sites, on the measured lattice (Wyckoff, Crystal Structures, volume 1, 1963), with one mean-value k-point, a cutoff of 500 eV and the PAW files B_GW, H_GW and N_GW_new. Its charge has a uniform background, and its forces no correction for that. Each run began with a rough one in PBEsol, from neutral atoms, whose mismatch in charge can set off a BRMIX warning there. The form and spin that it starts from were the lowest at this charge in HSE06, in a search of many sites, shapes and spins in our DFT code, on an earlier build, in which this charge is stable for some Fermi levels. That leaves out states whose carrier spreads into the host's bands. Such a search misses a lower form in about 4% of cases. r²SCAN relaxed that start, and moved the light atom (H#1) by ±0.02 Å along three axes. The other force constants began as the perfect supercell's in r²SCAN, with guessed springs for new bonds. Those that a local mode needs were then calculated, by further moves along it, until at least 95% of it lay along calculated moves. That analysis is by our own code. To compare methods, the screened hybrid HSE06 and the GGAs PBEsol and RPBE were each set to relax the defect in that cell, and to move it there along the highest of those modes, up to three (only the highest of a degenerate set), allowing for a small change in their shape. All keep that one lattice. Each method's own would change its values. A stretch's anharmonic levels solve Schrödinger's equation on r²SCAN's curve along that mode alone. That leaves out its coupling to bends, rotation and the neighbours' own motion, which matters most for H between two atoms or in a strong hydrogen bond. There is no dispersion term, spin–orbit coupling, temperature or zero-point expansion of the lattice.", "lab_check": "For modes of H, r²SCAN passed a check against 43 measured lines, mostly stretches, in Si, Ge, III–V and II–VI compounds and oxides. Taking the anharmonic fundamental where one is given, it was 3.3% off on average and 12% at worst, and its changes between defects in one host were 15% off, with the right sign in all 61 that were over 3%. Ten of those stretches have only a harmonic value, which was 5% too high on average. With the same anharmonic shifts, HSE06 was about 4% off (mostly too high), PBEsol 6% (mostly too low) and RPBE 3%. Over both H and heavier atoms, 45 isotope shifts were 4.6% off. Most of the measured lines were read in abstracts, reviews and tables, and no mode in a gap of the host's bands was among them.", "known_error": "In 95 defects in oxides, nitrides and other crystals with wide gaps, a cell of about twice this size changed local modes by 0.5% on average and 2.6% at most, but for one that relaxed otherwise. A 2×2×2 k-mesh changed those of about 120 defects by 0.2% on average and 3% at most. Harder PAW files at 950 eV changed 115 defects' modes by 0.5% on average and 7% at most. Moving every atom changed three defects' by at most 0.2%. A mode near a band's edge can count as local in one cell and not in another, and one can be missed if it's weakly localised, above all in a gap, or if it lies mostly on a displaced neighbour. Under 1,000 cm⁻¹ HSE06's values, which come from its forces, are now and then rough. ", "definitions": "A local mode here lies outside the perfect crystal's phonon bands (over 1% above their top, or in a gap and 2.5% clear of them), and has at least 30% of its kinetic energy on the light atoms and their neighbours. The defect's other atoms may have modes of their own, which are given apart, and only where they were calculated and lie over 2% above the bands. The point group is that of the atoms within about 3 Å of the defect, to 0.05 Å. Modes that it makes degenerate are given as one, at their mean, since the cell's shape and its k-points can split them, and can lower the point group too. Wavenumbers are harmonic unless they're called anharmonic, and are for each element's commonest isotope. Whether a mode shows in infrared absorption or Raman scattering isn't calculated. A light atom's force constants and own wavenumbers are with every other atom held, along its three principal axes, and aren't lines of a spectrum. Its quartiles are those of the wavenumbers among which its kinetic energy along that axis is shared once all atoms move. Inside the host's bands these are rough, since they rest mostly on the perfect crystal's force constants, and are no sharp lines. A small v is a vacancy.", "structure_in_r²SCAN": {"shape": "One H lies between the sites, with 1 N at 1.02 Å. A 3-fold site of B is empty, 0.53 Å from the H.", "point_group": "C2v", "atoms_Å": {"H#1": "0.000 0.000 0.000", "N#2": "-0.884 -0.510 0.000", "N#3": "0.505 1.789 0.005", "N#4": "1.810 -0.465 0.005"}, "largest_force_left_eV/Å": 0.009}, "electrons_in_r²SCAN": {"net_spin_μB": 1, "moments_in_the_atoms'_spheres_μB": {"N#3": 0.37, "N#4": 0.37}, "least_gap_within_one_spin_at_the_k_point_eV": 1.62, "energies_of_other_net_spins_above_it_unrelaxed_eV": {"3 μB": 4.86}}, "top_of_the_host's_phonon_bands_in_r²SCAN": "1541 cm⁻¹, from the force constants of a perfect cell of 168 sites. Those lack the long-range field of the longest longitudinal optical waves, which may lie higher, or in a gap. Without that field a gap among the optical bands can also close, and a mode in it then isn't listed.", "local_modes": [{"r²SCAN_wavenumber_cm⁻¹": 3254, "degeneracy": 1, "lies": "111% above the host's phonon bands", "motion": "It mainly stretches N#2–H#1.", "shares_of_its_kinetic_energy": {"H#1": 0.93, "N#2": 0.07}, "moves_for_a_longest_of_1": {"H#1": "0.87 0.50 0.00", "N#2": "-0.06 -0.04 0.00"}, "changes_of_bonds_with_those_moves": {"H#1–N#2": 1.07}, "direction_of_H#1's_move": "90° from the c axis", "isotopes_in_r²SCAN": [{"change": "D in place of H at H#1", "wavenumber_cm⁻¹": 2385, "shift_cm⁻¹": -868.7, "ratio_of_H's_to_D's": 1.364}, {"change": "¹⁵N in place of ¹⁴N at N#2", "wavenumber_cm⁻¹": 3247, "shift_cm⁻¹": -7.4}], "anharmonic_in_r²SCAN": {"fundamental_cm⁻¹": 3006, "change_from_the_harmonic_%": -7.6, "first_overtone_cm⁻¹": 5740, "fundamental_with_D_cm⁻¹": 2254, "ratio_of_H's_to_D's": 1.334, "change_in_N#2–H#1_in_Å_and_energy_in_eV": ["-0.267 2.676", "-0.134 0.459", "0.000 0.000", "0.134 0.235", "0.267 0.677", "0.401 1.102"]}, "by_method_cm⁻¹": {"r²SCAN": 3254, "HSE06": 3291, "PBEsol": 3080, "RPBE": 3189, "r²SCAN with harder PAW files at 950 eV": 3297}, "methods'_range_as_%_of_their_mean": 6.6}], "light_atoms_in_r²SCAN": [{"atom": "H#1", "neighbours_Å": {"N#2": 1.021}, "nearest_N_O_or_F_that_it_faces": "N#3, at 1.86 Å from it and 2.69 Å from N#2, with an angle of 136° at the H", "principal_axes": [{"axis": "-0.87 -0.50 0.00", "force_constant_eV/Å²": 36.7, "own_wavenumber_cm⁻¹": 3146, "quartiles_cm⁻¹": [3250, 3250, 3250]}, {"axis": "-0.50 0.87 0.00", "force_constant_eV/Å²": 5.35, "own_wavenumber_cm⁻¹": 1202, "quartiles_cm⁻¹": [1140, 1200, 1380]}, {"axis": "0.00 0.00 1.00", "force_constant_eV/Å²": 2.87, "own_wavenumber_cm⁻¹": 880, "quartiles_cm⁻¹": [920, 920, 920]}], "harmonic_zero_point_energy_saved_by_D_meV": 92}], "bonds_by_method_Å": {"H#1–N#2": {"r²SCAN": 1.021, "HSE06": 1.021, "PBEsol": 1.039, "RPBE": 1.027, "r²SCAN with harder PAW files at 950 eV": 1.019}, "H#1···N#3": {"r²SCAN": 1.859, "HSE06": 1.862, "PBEsol": 1.828, "RPBE": 1.832, "r²SCAN with harder PAW files at 950 eV": 1.857}}, "host_crystal": {"primitive_cell_Å": ["2.5040 0.0000 0.0000", "-1.2520 2.1685 0.0000", "0.0000 0.0000 6.6610"], "supercell_matrices": {"96 sites": [[3, 0, 1], [-3, 0, 1], [-2, -4, -1]]}}, "run_times": ["r²SCAN relaxation, force constants and local modes, in VASP, in the small cell (96 atoms): 2,001 s on 16 vCPUs (AMD EPYC).", "HSE06 relaxation and displacements, in VASP, in the small cell (96 atoms): 879 s on 32 vCPUs (Intel Xeon).", "PBEsol relaxation and displacements, in VASP, in the small cell (96 atoms): 375 s on 16 vCPUs (AMD EPYC).", "RPBE relaxation and displacements, in VASP, in the small cell (96 atoms): 275 s on 16 vCPUs (AMD EPYC).", "r²SCAN relaxation and displacements, in VASP, in the small cell, with harder PAW files at 950 eV, begun again by direct minimisation as density mixing had failed (96 atoms): 8,818 s on 16 vCPUs (AMD EPYC).", "r²SCAN single point at another spin, in VASP, in the small cell (96 atoms): 286 s on 16 vCPUs (AMD EPYC)."]}